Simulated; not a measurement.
{"formula": "GeNb(PO4)3", "space_group": "R3c", "property": "refractive index and optical absorption", "method": {"name": "r²SCAN by independent particles, moved to HSE06's gap, without excitons, local fields, phonons or spin–orbit coupling", "program": "dft", "known_error": "In our tests on 54 crystals with direct gaps over 1.2 eV, it missed the refractive index measured below the gap by 3% on average, while Abbe numbers were about a quarter too high, and absorption near the edge was often only half the measured."}, "notes": ["The onsets share the error of HSE06's gap. In our tests on 35 oxides of early transition metals to which it gave over 4 eV, HSE06's gap was always wider than the measured one, mostly an edge of absorption, by 1.0 eV on average.", "The remaining notes are on the crystal's structure and ground state.", "In a wide-gap oxide of Ti, V, Nb, Ta, Mo or W, the gap in r²SCAN is typically 0 to 15% below the measured edge of absorption, by our tests."], "values": {"refractive_index_at_long_wavelengths": 1.73, "electronic_permittivity": 3.0, "refractive_index_at_589_nm": 1.76, "refractive_index_at_589_nm_by_polarisation": {"across c": 1.77, "along c": 1.75}, "birefringence_at_long_wavelengths": 0.021, "birefringence_at_589_nm": 0.024, "abbe_number": 31, "onset_of_direct_absorption_at_1_per_μm_eV": 4.9, "onset_above_band_gap_eV": 0.14, "onset_of_direct_absorption_at_10_per_μm_eV": 5.18, "direct_absorption_at_589_nm_per_μm": 0, "efficiency_of_an_ideal_solar_cell_0.5_μm_thick_by_direct_absorption_percent": 0.0}, "structure": {"cell": {"a": 8.474, "c": 21.699}, "sites": [["Ge", "6a", 0, 0, -0.0007], ["Nb", "6a", 0, 0, 0.2169], ["P", "18b", 0.0231, 0.2924, 0.104], ["O", "18b", 0.0166, 0.2045, 0.7625], ["O", "18b", 0.0523, 0.2049, 0.0472], ["O", "18b", 0.1606, 0.4732, 0.828], ["O", "18b", 0.193, 0.4747, 0.1131]], "relaxed_in": "r²SCAN", "starting_structure": "a calculated one from the Materials Project"}, "ground_state": {"method": "r²SCAN", "program": "dft", "energy_above_hull_meV_per_atom": 1, "magnetic_order": "none"}, "notes_on_the_results": {"notes": ["Every transition is moved up by 1.12 eV, which makes the least direct gap 4.77 eV, as in HSE06. That is also its band gap, to within 0.02 eV.", "The transition across r²SCAN's least direct gap, at Γ, is forbidden or nearly so: its Kane energy 2|p|²/m is under 0.01 eV. The first transition at that point whose mean Kane energy is 1 eV or more lies 0.62 eV higher.", "The polarisations' onsets lie close together: their spread, from where one reaches 1 per μm to where all do, is 0.01 eV.", "Up to 12 eV, the mean ε₂, smoothed, has peaks of 4.2 at 5.8 eV and 1.7 at 6.9 eV."]}, "run_times": {"this_property": ["HSE06 single point with band energies (34 atoms, 16 k-points, bands at 2 k-points): 48 s on 16 vCPUs (AMD EPYC).", "r²SCAN single point with independent-particle optics, 2 runs (34 atoms, 50 k-points): 50 s (1 k-point for the optics, 68 empty bands) and 15 min (108 empty bands) on 4 vCPUs (AMD EPYC).", "Together these used 75 vCPU-minutes."]}}